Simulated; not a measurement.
{"material": "amorphous SiO₂/largely crystalline HfO₂ with an oxide layer of 50% Mo and 50% Yb", "family": "dipole layers between amorphous silica and largely crystalline hafnia", "design": {"dopant": "Yb", "codopant": "Mo", "share": 50}, "added_cations_1e14_per_cm2": {"Mo": 3.63, "Yb": 3.63}, "method": "Learned potentials made this structure. NEP89 quenched the two films, and PET-MAD relaxed them, and then, with every mass set to 25 u, melted the middle of the stack at 5000 K, held it at 3200 K for 4.5 ps, cooled it to 1400 K in 9 ps and then to 100 K, and relaxed it. r²SCAN in VASP at 420 eV (PAW, Γ point, dipole correction) then relaxed it for up to 12 steps, towards 0.12 eV/Å. Atoms tagged 0 stayed where the potentials put them, and those tagged 2 moved as one body. A threshold shift is the vacuum step of a blank, which is the same stack with a layer of HfO₂, less this stack's. The learned potential is poor for open 4f shells, so it melted Lu in place of Yb, and only the DFT relaxation tells the two apart. There Yb is trivalent, with its 4f electrons held in the core, so their levels are left out of the gap. Our DFT code has no PAW file of Eu, Gd or Yb with 4f in the core, so VASP calculated these cells. The undoped ones are our DFT code's.", "check_against_measurements": "This method missed its check: for six elements, differences between mean shifts were 0.32 V off, where 0.25 was allowed and predicting no change gives 0.44. That supports a large change's direction, and not its size. The other quantities are unchecked. No measured shift was compared for Mo. No measured shift was compared for Yb.", "limits": "There is no silicon channel, gate metal or fixed charge, and the layer was put at the interface by hand. The potentials have no explicit long-range electrostatics. PET-MAD's energies favour large dipoles more than r²SCAN's do, so it probably exaggerates differences between layers. The slab's free faces can set its gap. The melt's height is fixed by an assumed volume for each oxide, which the added thickness mostly repeats.", "note": "This is one small glass. Its step scatters from glass to glass by 0.6 to 1.2 V, depending on the layer, so only the mean of many is a prediction. A state's shares are of its weight inside VASP's PAW spheres, and another division would give other shares.", "zero_of_the_shifts": "The blank only adds HfO₂ to HfO₂, which should shift nothing, yet its vacuum step lies 0.26 ± 0.05 V from that of the stack with no layer, for an unknown cause. So the zero of these shifts is unsure by about that much, and those from the blank were mostly more negative than the measured ones. This layer's mean shift is negative from the blank and positive from the stack with no layer, so the calculation doesn't show which way it moves a threshold.", "threshold_shift_of_all_cells_V": {"mean": -0.118, "standard_error": 0.078, "cells": 128, "mean_from_the_stack_with_no_layer": 0.147}, "r2SCAN": {"vacuum_step_hafnia_less_silica_eV": -0.571, "slab_gap_eV": 1.46, "highest_filled_state_shares": {"O": 0.91, "Si": 0.0, "Hf": 0.09, "Yb": 0.0, "Mo": 0.0}, "lowest_empty_state_shares": {"O": 0.25, "Si": 0.01, "Hf": 0.02, "Yb": 0.0, "Mo": 0.72}, "threshold_shift_V": -0.574, "largest_force_left_eV_per_angstrom": 0.216, "dopants": {"Mo": {"effective_coordination_number": 4.01, "oxygen_bond_angstrom": 1.787, "share_of_its_oxygens_on_Si": 0.19, "share_of_its_oxygens_on_Hf": 0.56}, "Yb": {"effective_coordination_number": 5.66, "oxygen_bond_angstrom": 2.227, "share_of_its_oxygens_on_Si": 0.11, "share_of_its_oxygens_on_Hf": 0.72}}, "Si_O_Si_bridges": 42, "oxygens_on_one_Si": 12, "O_O_bonds": 0}, "structure_from_the_learned_potentials": {"cell_angstrom": [10.5, 10.5, 30.0], "elements": "O O O O O O O O O Si O O Si Si O Si Si Si O O O O O O O Si O O O O O Si O O O O O O O O O O Si Si Si O Si O O O Si O O O Si Si O O Si Si Si O Si O Si Si O O Si O Si Si O Hf O O Hf Hf Hf O O Hf Hf O O O O Hf O O O O Hf Hf Hf Hf Hf O O O O Hf Hf O O O Hf O Hf O O O Hf Hf O O Hf O O Hf O Hf O O O Hf Hf O O O O O O Hf O O O O O O O O O O Yb O O O Mo O O O O Yb Mo O Yb O O O O O Yb Mo O O O Mo O O", "tags": "01101110110101000101001000100111001000011100110111111101000100000100111121112212122111121122111111222112222212221121222222121221111122122212111111111111111111111111111111", "positions_angstrom": [[2.528, 2.356, 7.852], [9.891, 5.09, 15.858], [8.692, 2.026, 12.304], [9.384, 2.866, 5.579], [2.754, 2.972, 12.381], [0.561, 6.262, 11.375], [2.788, 1.198, 14.401], [5.701, 1.542, 8.237], [4.215, 1.908, 10.437], [2.386, 8.556, 9.63], [9.777, 0.232, 5.849], [9.344, 7.959, 10.403], [1.121, 2.605, 8.626], [9.55, 1.683, 13.626], [4.651, 5.591, 5.309], [5.046, 5.304, 8.463], [5.757, 1.38, 6.624], [9.839, 9.416, 9.839], [10.267, 6.33, 7.664], [9.778, 10.499, 13.6], [6.161, 8.542, 7.967], [0.676, 4.146, 8.469], [5.306, 8.79, 13.074], [8.3, 8.687, 6.297], [2.06, 7.514, 8.45], [2.782, 2.344, 6.233], [2.331, 0.428, 11.861], [6.246, 7.569, 5.524], [6.214, 5.723, 7.432], [9.018, 0.116, 10.599], [1.014, 9.414, 9.903], [9.404, 6.443, 11.045], [2.756, 3.814, 5.545], [6.211, 10.37, 6.15], [7.016, 2.145, 10.295], [10.495, 1.789, 7.784], [9.468, 9.701, 8.303], [2.093, 6.323, 6.14], [4.251, 1.66, 6.011], [3.876, 9.135, 9.29], [1.494, 2.205, 10.146], [6.175, 8.565, 10.604], [6.706, 8.83, 6.47], [8.045, 3.649, 6.165], [4.345, 8.437, 14.327], [4.602, 9.39, 15.581], [3.29, 5.213, 6.128], [8.693, 6.057, 12.404], [8.965, 2.337, 14.914], [4.854, 6.656, 9.357], [2.744, 1.85, 11.167], [5.44, 4.006, 9.351], [6.686, 0.28, 11.933], [7.0, 7.048, 15.758], [1.117, 7.121, 7.179], [7.872, 1.133, 11.221], [1.428, 1.684, 5.584], [7.371, 4.934, 5.337], [9.78, 4.975, 8.431], [2.177, 2.6, 13.86], [6.162, 5.963, 5.826], [6.855, 2.518, 6.189], [9.676, 9.382, 6.732], [8.59, 4.231, 7.605], [10.389, 1.69, 6.153], [5.278, 8.234, 9.291], [3.717, 4.89, 7.658], [0.492, 8.458, 6.487], [6.478, 9.186, 12.07], [9.156, 5.366, 9.864], [5.547, 2.398, 9.605], [8.784, 9.208, 13.977], [3.517, 9.159, 24.691], [5.136, 6.317, 20.389], [4.67, 6.152, 18.558], [2.786, 2.877, 19.641], [1.768, 2.758, 24.261], [1.768, 8.007, 24.258], [8.063, 8.135, 21.083], [7.02, 6.718, 24.627], [10.492, 5.37, 21.093], [3.517, 5.343, 23.16], [5.268, 8.006, 24.259], [0.795, 10.11, 15.811], [4.471, 4.299, 16.472], [5.766, 0.77, 18.96], [3.486, 5.246, 21.057], [0.022, 0.094, 23.16], [9.339, 10.44, 18.129], [9.265, 4.605, 18.474], [0.016, 3.909, 24.684], [5.267, 9.474, 22.871], [2.217, 2.623, 17.694], [9.208, 3.278, 16.706], [4.971, 9.687, 20.163], [1.6, 10.336, 13.639], [8.901, 4.224, 20.381], [0.367, 10.413, 21.028], [0.019, 6.719, 24.627], [3.519, 1.469, 24.633], [1.769, 4.223, 22.869], [5.038, 0.239, 17.011], [1.737, 4.666, 20.136], [8.77, 9.478, 22.867], [1.77, 1.496, 22.679], [8.771, 6.748, 22.673], [8.768, 2.756, 24.254], [0.019, 9.161, 24.685], [1.628, 1.434, 20.624], [7.015, 3.907, 24.68], [5.265, 1.494, 22.673], [7.019, 1.468, 24.624], [7.706, 1.037, 19.238], [3.167, 5.503, 15.378], [5.268, 6.746, 22.675], [3.672, 1.592, 16.962], [5.266, 2.757, 24.254], [8.767, 4.226, 22.866], [8.774, 1.498, 22.671], [0.018, 5.342, 23.159], [1.771, 6.745, 22.675], [7.018, 0.091, 23.158], [3.718, 7.99, 20.416], [3.518, 3.91, 24.686], [1.165, 8.896, 18.273], [7.017, 5.343, 23.158], [3.518, 0.092, 23.164], [7.866, 9.83, 15.187], [6.788, 9.338, 17.524], [7.897, 2.555, 20.379], [2.133, 6.641, 16.526], [1.684, 0.817, 18.645], [1.771, 9.471, 22.867], [8.769, 8.009, 24.255], [6.309, 7.98, 20.105], [3.518, 6.718, 24.63], [0.018, 1.468, 24.63], [5.266, 4.224, 22.864], [0.347, 2.072, 17.022], [7.019, 9.159, 24.684], [7.195, 10.122, 20.948], [3.405, 0.177, 21.028], [7.191, 5.529, 20.939], [7.354, 4.285, 15.658], [8.499, 5.89, 14.517], [2.766, 7.754, 11.049], [2.808, 8.694, 13.73], [7.901, 8.717, 12.718], [0.501, 10.384, 17.541], [7.891, 2.193, 17.662], [0.322, 2.992, 20.45], [5.194, 3.794, 13.917], [4.425, 6.867, 14.69], [0.209, 6.151, 17.586], [5.756, 3.451, 15.488], [9.322, 7.903, 14.767], [3.199, 7.562, 18.217], [2.095, 6.059, 13.598], [1.576, 6.614, 19.384], [0.518, 8.516, 12.788], [9.121, 7.726, 17.447], [1.553, 4.478, 18.071], [1.256, 8.282, 20.738], [1.655, 7.251, 12.404], [2.207, 3.723, 14.991], [5.951, 1.709, 15.699], [4.133, 9.477, 18.33], [7.835, 8.404, 16.471], [0.644, 2.017, 13.482], [9.674, 8.043, 20.191]]}, "structure_after_r2SCAN": {"cell_angstrom": [10.5, 10.5, 30.0], "elements": "O O O O O O O O O Si O O Si Si O Si Si Si O O O O O O O Si O O O O O Si O O O O O O O O O O Si Si Si O Si O O O Si O O O Si Si O O Si Si Si O Si O Si Si O O Si O Si Si O Hf O O Hf Hf Hf O O Hf Hf O O O O Hf O O O O Hf Hf Hf Hf Hf O O O O Hf Hf O O O Hf O Hf O O O Hf Hf O O Hf O O Hf O Hf O O O Hf Hf O O O O O O Hf O O O O O O O O O O Yb O O O Mo O O O O Yb Mo O Yb O O O O O Yb Mo O O O Mo O O", "tags": "01101110110101000101001000100111001000011100110111111101000100000100111121112212122111121122111111222112222212221121222222121221111122122212111111111111111111111111111111", "positions_angstrom": [[2.528, 2.356, 7.852], [9.977, 5.259, 15.764], [8.756, 2.106, 12.244], [9.384, 2.866, 5.579], [2.82, 3.021, 12.342], [0.592, 6.306, 11.405], [2.85, 1.256, 14.356], [5.701, 1.542, 8.237], [4.243, 1.911, 10.421], [2.399, 8.576, 9.612], [9.777, 0.232, 5.849], [9.385, 7.985, 10.391], [1.121, 2.605, 8.626], [9.62, 1.791, 13.574], [4.651, 5.591, 5.309], [5.046, 5.304, 8.463], [5.757, 1.38, 6.624], [9.864, 9.444, 9.836], [10.267, 6.33, 7.664], [9.831, 10.602, 13.54], [6.161, 8.542, 7.967], [0.676, 4.146, 8.469], [5.362, 8.85, 13.077], [8.3, 8.687, 6.297], [2.06, 7.514, 8.45], [2.782, 2.344, 6.233], [2.359, 0.458, 11.846], [6.246, 7.569, 5.524], [6.214, 5.723, 7.432], [9.056, 0.155, 10.585], [1.038, 9.454, 9.867], [9.453, 6.475, 11.04], [2.756, 3.814, 5.545], [6.211, 10.37, 6.15], [7.054, 2.17, 10.252], [10.495, 1.789, 7.784], [9.468, 9.701, 8.303], [2.093, 6.323, 6.14], [4.251, 1.66, 6.011], [3.885, 9.149, 9.248], [1.512, 2.226, 10.143], [6.171, 8.621, 10.596], [6.706, 8.83, 6.47], [8.045, 3.649, 6.165], [4.384, 8.506, 14.32], [4.618, 9.475, 15.564], [3.29, 5.213, 6.128], [8.715, 6.121, 12.392], [9.051, 2.485, 14.85], [4.87, 6.662, 9.36], [2.774, 1.875, 11.155], [5.448, 4.012, 9.343], [6.736, 0.344, 11.927], [7.047, 7.19, 15.732], [1.117, 7.121, 7.179], [7.92, 1.188, 11.197], [1.428, 1.684, 5.584], [7.371, 4.934, 5.337], [9.78, 4.975, 8.431], [2.249, 2.668, 13.83], [6.162, 5.963, 5.826], [6.855, 2.518, 6.189], [9.676, 9.382, 6.732], [8.59, 4.231, 7.605], [10.389, 1.69, 6.153], [5.282, 8.245, 9.292], [3.717, 4.89, 7.658], [0.492, 8.458, 6.487], [6.511, 9.249, 12.053], [9.188, 5.384, 9.87], [5.569, 2.408, 9.6], [8.829, 9.32, 13.911], [3.593, 9.399, 24.54], [5.232, 6.54, 20.26], [4.77, 6.399, 18.426], [2.863, 3.109, 19.509], [1.844, 2.998, 24.11], [1.844, 8.247, 24.108], [8.166, 8.377, 20.97], [7.096, 6.958, 24.477], [10.584, 5.581, 20.954], [3.593, 5.583, 23.01], [5.344, 8.246, 24.109], [0.853, 10.254, 15.731], [4.549, 4.407, 16.356], [5.851, 0.965, 18.844], [3.564, 5.483, 20.912], [0.097, 0.333, 23.009], [9.407, 10.657, 18.062], [9.376, 4.795, 18.366], [0.092, 4.149, 24.534], [5.343, 9.713, 22.721], [2.32, 2.823, 17.568], [9.299, 3.46, 16.631], [5.048, 9.904, 20.072], [1.642, 10.402, 13.643], [8.998, 4.433, 20.274], [0.45, 10.659, 20.895], [0.095, 6.959, 24.476], [3.595, 1.709, 24.483], [1.844, 4.462, 22.718], [5.113, 0.398, 16.933], [1.834, 4.89, 19.989], [8.846, 9.717, 22.717], [1.846, 1.736, 22.528], [8.847, 6.988, 22.522], [8.844, 2.996, 24.103], [0.095, 9.4, 24.534], [1.717, 1.661, 20.493], [7.091, 4.147, 24.53], [5.341, 1.734, 22.522], [7.095, 1.707, 24.474], [7.776, 1.251, 19.16], [3.183, 5.623, 15.38], [5.344, 6.985, 22.525], [3.766, 1.755, 16.868], [5.342, 2.997, 24.104], [8.843, 4.466, 22.715], [8.85, 1.737, 22.521], [0.093, 5.582, 23.008], [1.846, 6.984, 22.525], [7.094, 0.331, 23.008], [3.788, 8.209, 20.292], [3.594, 4.15, 24.536], [1.26, 9.134, 18.238], [7.093, 5.582, 23.008], [3.594, 0.332, 23.014], [7.893, 9.964, 15.092], [6.849, 9.513, 17.458], [7.968, 2.793, 20.249], [2.18, 6.868, 16.431], [1.786, 1.036, 18.528], [1.847, 9.711, 22.716], [8.845, 8.249, 24.105], [6.376, 8.216, 20.038], [3.594, 6.958, 24.48], [0.094, 1.708, 24.48], [5.342, 4.464, 22.714], [0.434, 2.234, 16.933], [7.094, 9.398, 24.534], [7.286, 10.365, 20.82], [3.471, 0.393, 20.896], [7.268, 5.745, 20.812], [7.445, 4.426, 15.639], [8.516, 6.018, 14.492], [2.792, 7.788, 11.026], [2.85, 8.753, 13.7], [7.952, 8.783, 12.664], [0.57, 10.596, 17.467], [8.001, 2.37, 17.569], [0.409, 3.211, 20.304], [5.397, 3.851, 13.797], [4.472, 6.933, 14.681], [0.28, 6.354, 17.49], [5.864, 3.555, 15.407], [9.366, 8.03, 14.725], [3.287, 7.795, 18.091], [2.194, 6.112, 13.579], [1.656, 6.822, 19.25], [0.554, 8.589, 12.781], [9.203, 7.916, 17.379], [1.662, 4.68, 17.897], [1.397, 8.514, 20.617], [1.703, 7.324, 12.415], [2.296, 3.796, 14.962], [6.074, 1.813, 15.626], [4.207, 9.697, 18.258], [7.889, 8.563, 16.41], [0.716, 2.099, 13.443], [9.786, 8.266, 20.116]]}, "run_times": ["melt and quench of 2 cells with the learned potential PET-MAD, 64 runs (170 atoms): 2,215 to 4,688 s each on 4 vCPUs (AMD EPYC, Intel Xeon).", "r²SCAN relaxation in VASP, 128 runs (170 atoms): 1,305 to 7,396 s each on 16 vCPUs (AMD EPYC, Intel Xeon).", "HSE06 single point in VASP, 4 runs (170 atoms): 1,923 to 3,424 s each on 16 vCPUs (AMD EPYC, Intel Xeon)."]}